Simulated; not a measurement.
{"formula": "Hg2BeTe3", "space_group": "Cmc2_1", "property": "point defect", "of": {"defect": "N on Te's site", "site": ["Te", "4a", 0, 0.3686, 0.8377]}, "method": {"name": "HSE06 supercell at one k-point, with the atoms held where r²SCAN+rVV10 left them after a search in PBEsol, and corrected for its size", "program": "VASP 6.6.1, with our DFT code for the band gap and the permittivities, and pydefect 0.10.1 for the correction", "known_error": "Only two deep acceptors' levels were checked, which were 0.06 and 0.13 eV deeper than measured."}, "notes": ["Only the nearest neighbours are listed, so longer bonds may be left out.", "A shallow level's depth isn't the hybrid's own, since the model takes its mass and permittivity from the study in r²SCAN.", "The remaining notes are on the crystal's structure and ground state.", "Without spin–orbit coupling, a narrow gap in r²SCAN+rVV10 of a compound of Sb, Te, Hg or Tl can be too wide as well as too narrow.", "With spin–orbit coupling a gap in r²SCAN+rVV10 is usually too narrow, so it needn't be nearer the real one than the gap without."], "caution": "Some of these results are doubtful; see the notes after them.", "structure": {"cell": {"a": 13.102, "b": 7.596, "c": 7.195}, "sites": [["Hg", "8b", 0.1584, 0.1696, 0], ["Be", "4a", 0, 0.3459, 0.494], ["Te", "4a", 0, 0.3686, 0.8377], ["Te", "8b", 0.1506, 0.1866, 0.391]], "relaxed_in": "r²SCAN+rVV10", "starting_structure": "a calculated one from the Open Quantum Materials Database"}, "values": {"host_band_gap_eV": 1.22, "stable_charges": [0, -1], "transition_levels": [{"charges": "0/-1", "above_valence_band_eV": 0.02, "below_conduction_band_eV": 1.2, "kind": "shallow acceptor"}]}, "ground_state": {"method": "r²SCAN+rVV10", "program": "our DFT code", "energy_above_hull_meV_per_atom": 13, "magnetic_order": "none"}, "notes_on_the_results": {"notes": ["Charges from +1 to −1 were calculated, in a supercell of 48 atoms whose images lie 10.5 Å apart. There, at one mean-value k-point, away from Γ, VASP relaxed ten defect structures with PBEsol, and then, with r²SCAN+rVV10, the best at each charge that the defect held. A relaxation stops, often at its first step in the second functional, once it is predicted to gain under 4 meV more in the first or 8 meV in the second, and that gain is counted. One that runs out of steps may have up to 50 meV left. The size correction (after Kumagai and Oba) uses a static permittivity of 15.8 to 15.9 by axis. Of two sites it is on the one that is lowest at a charge of −1, by 0.65 eV in PBEsol. Its other charges were started only there, and on another site its levels may differ.", "VASP then ran HSE06 on three of the defect's structures and on the perfect cell, with the atoms held. Those are the states that were stable in r²SCAN or might become so, and the hybrid hasn't tested any other charge. The valence-band top is the perfect cell's highest level, moved by r²SCAN's step from its k-point to the true top, and the gap of 1.2 eV is HSE06's by our DFT code. These values leave out spin–orbit coupling, which narrows the ground state's gap by 0.25 eV.", "As the Fermi level rises through the gap, the defect's charge goes from 0 to −1. (0/−1) is shallow: no deeper state of its hole was found, and a hydrogen-like model with a calculated band mass of 0.37 free-electron masses binds it by roughly 0.02 eV. No positive state was found to be stable in the gap (though the crossing (+1/−1) lies only 0.01 eV inside the valence band).", "Counting from the valence-band top, the study from r²SCAN+rVV10's energies, in the same gap, has (0/−1) shallow, about 0.02 eV from the valence-band top by a hydrogen-like model.", "At a charge of −1, it has 2 Be at 1.63 Å and 2 Hg at 2.32 Å, where Te had 2 Be at 2.44 to 2.48 Å and 2 Hg at 2.82 Å, and 2 Be atoms have moved 0.7 to 0.8 Å towards the defect's site."]}, "run_times": {"this_property": ["Our DFT code, r²SCAN single point, 2 runs (12 atoms): 13 s (36 k-points) and 36 s (120 k-points) on 4 vCPUs (AMD EPYC).", "Our DFT code, r²SCAN single point with band energies (12 atoms, 72 k-points, bands at 76 k-points): 22 s on 16 vCPUs (Intel Xeon).", "Our DFT code, r²SCAN single point with band energies, 2 runs (12 atoms, bands at 4 k-points): 16 s (64 k-points) and 22 s (72 k-points) on 4 vCPUs.", "Our DFT code, HSE06 single point with band energies (12 atoms, 48 k-points, bands at 1 k-point): 4.3 min on 16 vCPUs (AMD EPYC).", "Our DFT code, r²SCAN DFPT Γ-point phonons, permittivity and Born charges with their ground state (12 atoms, 72 k-points, further k-points of its own for the field's response): 1.9 min on 16 vCPUs (AMD EPYC).", "pydefect, finite-size charge corrections, 11 runs: 2 to 3 s each on 4 vCPUs, summing to 23 s.", "Its runs, timed or not, include those on the perfect crystal, and the semilocal search for the defect's structures."]}}